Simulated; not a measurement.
{"formula": "C5H7N11O6", "space_group": "P-1", "property": "refractive index and optical absorption", "method": {"name": "r²SCAN+rVV10 by independent particles, moved to HSE06's gap, without excitons, local fields, phonons or spin–orbit coupling", "program": "dft", "known_error": "In our tests on three crystals of molecules or rare-gas atoms the refractive index was 6 to 9% too high, partly because their relaxed cells are denser than the measured ones."}, "notes": ["Local fields, which are strong in a molecule or a molecular ion, would lower the index most along its bonds, and can halve the birefringence, though they hardly changed a carbonate's.", "The onsets rest on HSE06's gap, which is too narrow in such crystals, and leave out excitons, which lower a real edge and so take back much of that error, or reverse it. In our two tests, that gap lay 0.3 and 0.4 eV above the measured edge of absorption.", "Coordinates of k are in the reciprocal axes of the conventional cell."], "caution": "The crystal's structure or ground state is in some doubt; see the notes after the results.", "values": {"refractive_index_at_long_wavelengths": 1.79, "electronic_permittivity": 3.2, "refractive_index_at_589_nm": 1.84, "refractive_index_at_589_nm_by_polarisation": {"at 43° from b": 1.67, "at 20° from a": 1.84, "at 34° from c": 2.0}, "birefringence_at_long_wavelengths": 0.303, "birefringence_at_589_nm": 0.326, "abbe_number": 19, "onset_of_direct_absorption_at_1_per_μm_eV": 3.12, "onset_above_band_gap_eV": 0.18, "onset_of_direct_absorption_at_10_per_μm_eV": 4.51, "direct_absorption_at_589_nm_per_μm": 0, "efficiency_of_an_ideal_solar_cell_0.5_μm_thick_by_direct_absorption_percent": 3.0}, "structure": {"cell": {"a": 6.704, "b": 7.138, "c": 11.8, "alpha": 92.89, "beta": 102.14, "gamma": 88.89}, "sites": [["C", "2i", 0.1595, 0.1488, 0.1087], ["C", "2i", 0.2356, 0.9705, 0.476], ["C", "2i", 0.2635, 0.8899, 0.3686], ["C", "2i", 0.2685, 0.9853, 0.2636], ["C", "2i", 0.2739, 0.6998, 0.3873], ["H", "2i", 0.108, 0.3075, 0.9691], ["H", "2i", 0.1093, 0.7468, 0.977], ["H", "2i", 0.1297, 0.8744, 0.7221], ["H", "2i", 0.1539, 0.0744, 0.8006], ["H", "2i", 0.2533, 0.5622, 0.5401], ["H", "2i", 0.2939, 0.581, 0.3306], ["H", "2i", 0.4578, 0.1645, 0.0784], ["O", "2i", 0.0699, 0.4925, 0.778], ["O", "2i", 0.1972, 0.2118, 0.6048], ["O", "2i", 0.2483, 0.277, 0.4356], ["O", "2i", 0.3325, 0.561, 0.1374], ["O", "2i", 0.353, 0.5586, 0.7282], ["O", "2i", 0.3904, 0.7432, 0.0075], ["N", "2i", 0.0416, 0.2337, 0.0222], ["N", "2i", 0.0963, 0.0655, 0.1957], ["N", "2i", 0.1083, 0.9388, 0.7979], ["N", "2i", 0.2254, 0.1655, 0.5083], ["N", "2i", 0.2275, 0.8444, 0.5535], ["N", "2i", 0.2513, 0.6826, 0.4974], ["N", "2i", 0.2562, 0.4803, 0.7887], ["N", "2i", 0.3602, 0.1184, 0.1272], ["N", "2i", 0.3412, 0.3631, 0.8774], ["N", "2i", 0.4296, 0.0161, 0.2227], ["N", "2i", 0.4529, 0.6422, 0.0929]], "relaxed_in": "r²SCAN+rVV10", "starting_structure": "a measured one from the Crystallography Open Database"}, "ground_state": {"method": "r²SCAN+rVV10", "program": "dft", "energy_above_hull_meV_per_atom": 560, "magnetic_order": "none"}, "notes_on_the_results": {"notes": ["Every transition is moved up by 1.01 eV, which makes the least direct gap 2.97 eV, as in HSE06. The band gap in HSE06 is 2.94 eV, and without phonons nothing is absorbed between the two.", "The transition across r²SCAN+rVV10's least direct gap, at the zone-boundary point k = (0, 0.5, 0), is weak: its Kane energy 2|p|²/m is 0.03 eV, as a mean over polarisations. The first transition at that point whose mean Kane energy is 1 eV or more lies 2.03 eV higher.", "Some polarisation reaches 1 per μm at 2.97 eV, and at 4.03 eV all of them do, a spread of 1.07 eV. The first polarisation lies at 21° from c and the last at 45° from b, 77° apart. In between, the strongest absorption falls back to 0.01 per μm, at 3.61 eV.", "Up to 10 eV, the mean ε₂, smoothed by 0.1 eV, has 5 peaks, of which the lowest in energy and the most prominent are 0.19 at 3.2 eV, 3.5 at 5.2 eV, 3.3 at 5.9 eV and 3.2 at 7.2 eV.", "Sunlight (AM1.5G) offers 2.2 mA/cm² above the band gap of 2.94 eV, of which a film 500 nm thick on a mirror, with no reflection at its front, absorbs 1.2. With only the radiative loss of a perfect absorber with that gap, a film's efficiency would be 3.0%.", "The remaining notes are on the crystal's structure and ground state.", "In our tests on crystals of molecules, so narrow a gap in r²SCAN+rVV10 was typically 25 to 40% narrower than HSE06's, which may itself be too narrow."]}, "run_times": {"this_property": ["HSE06 single point with band energies (58 atoms, 24 k-points, bands at 4 k-points): 52 s on 32 vCPUs (Intel Xeon).", "r²SCAN+rVV10 single point with independent-particle optics (58 atoms, 36 k-points, 18-point k-mesh for the optics, 254 bands, k·p interpolation between the k-points): 62 s on 16 vCPUs (Intel Xeon).", "r²SCAN+rVV10 single point with independent-particle optics (58 atoms, 36 k-points, 1 k-point for the optics, 75 empty bands): 81 s on 16 vCPUs (AMD EPYC).", "Together these used 66 vCPU-minutes."]}}